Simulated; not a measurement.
{"formula": "Rh2Pt6Cu", "space_group": "C2/m", "property": "Bader charges", "method": {"name": "r²SCAN, with Bader's analysis of the density", "program": "our DFT code", "known_error": "In our tests on over 100 crystals, our DFT code's and VASP's mean charges of an element differed by 0.01 e in the median, and by about 0.3 e at most, in perchlorates, where our DFT code's match a calculation with all the electrons."}, "notes": ["Sites are numbered by element in the order of the structure's list, and are given only where an element's atoms differ by 0.05 e or more.", "A Bader charge is not an oxidation state: in a salt it's usually smaller, and in an alloy it also counts how the atoms share the space.", "Our own script averages the atoms' charges, and gives any maximum of the density on a bond between two like atoms of a non-metal or metalloid to those atoms.", "Electrons between the atoms, as in an electride, count as an atom's unless the density has a maximum there.", "The values leave out spin–orbit coupling.", "The remaining notes are on the crystal's structure and ground state.", "The magnetic orders were compared without spin–orbit coupling, which is strong on Rh, and can change which is lowest.", "r²SCAN can give a metal moments that are too large, or that the real one lacks, and can choose the wrong order."], "values": {"mean_charges_e": {"Rh": 0.24, "Pt": -0.15, "Cu": 0.42}, "charges_of_unlike_sites_e": {"Pt1": -0.13, "Pt2": -0.23, "Pt3": -0.09}, "mean_basin_volumes_Å3": {"Rh": 13.6, "Pt": 15.7, "Cu": 10.2}}, "structure": {"cell": {"a": 8.688, "b": 3.869, "c": 8.262, "beta": 108.49}, "sites": [["Rh", "4i", 0.3351, 0, 0.7805], ["Pt", "4i", 0.0021, 0, 0.6764], ["Pt", "4i", 0.332, 0, 0.1053], ["Pt", "4i", 0.3332, 0, 0.4444], ["Cu", "2a", 0, 0, 0]], "relaxed_in": "r²SCAN", "starting_structure": "a calculated one from the Alexandria database"}, "ground_state": {"method": "r²SCAN", "program": "our DFT code", "energy_above_hull_meV_per_atom": 31, "magnetic_order": "ferromagnetic"}, "run_times": {"this_property": ["Our DFT code, r²SCAN single point with Bader charges (9 atoms, 784 k-points, spin-polarised): 66 s on 16 vCPUs (AMD EPYC)."]}}